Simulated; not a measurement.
{"formula": "CrCoRuSi", "space_group": "F-43m", "property": "magnetocrystalline anisotropy and orbital moments", "method": {"name": "r²SCAN with spin–orbit coupling, by second variation with a local stand-in for r²SCAN's exchange–correlation kernel in the spins' response", "program": "dft", "known_error": "We haven't tested its orbital moments against measurements."}, "notes": ["Orbital moments are means over a site's atoms, within atomic spheres, in second variation, and positive where parallel to the atom's spin.", "The finest k-mesh has 729 points, with 40 empty bands and a smearing of 0.1 eV.", "The remaining notes are on the crystal's structure and ground state.", "r²SCAN puts the magnetic metals Cr, Fe and Co too low in energy beside many of their compounds, so one that has been made can seem unstable, most of all where that element is among its competing phases.", "r²SCAN can give a metal moments that are too large, or that the real one lacks, and can choose the wrong order."], "values": {"anisotropy_constant_MJ_per_m3": null, "spin_magnetisation_T": 0.73, "orbital_moments_μB": {"spins along a": {"Cr": -0.01, "Co": 0.026, "Ru": 0.019}}}, "structure": {"cell": {"a": 5.759}, "sites": [["Cr", "4a", 0, 0, 0], ["Co", "4c", 0.25, 0.25, 0.25], ["Ru", "4d", 0.75, 0.75, 0.75], ["Si", "4b", 0.5, 0.5, 0.5]], "relaxed_in": "r²SCAN", "starting_structure": "a calculated one from the Open Quantum Materials Database"}, "ground_state": {"method": "r²SCAN", "program": "dft", "energy_above_hull_meV_per_atom": 84, "magnetic_order": "ferromagnetic"}, "notes_on_the_results": {"notes": ["Spin–orbit coupling is added to the collinear state by second variation. In r²SCAN the spin moments within atomic spheres are Cr 2.00, Co 1.21, Ru −0.11, Si −0.05 μB.", "The crystal and its order are cubic, so to second order in the coupling no direction is favoured. The fourth-order constant that is left isn't calculated. In a metal it is usually some hundredths of a MJ/m³, but can be much more where an atom has a large orbital moment."]}, "run_times": {"this_property": ["r²SCAN single point with force-theorem magnetic anisotropy (4 atoms, 9×9×9 k-mesh, spin-polarised): 14 s on 4 vCPUs (AMD EPYC)."]}}